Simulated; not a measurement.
{"formula": "Al5As3S3", "space_group": "Pmm2", "property": "point defect", "of": {"defect": "S on Al's site", "site": ["Al", "1a", 0, 0, 0]}, "method": {"name": "HSE06 supercell at one k-point, with the atoms held where r²SCAN left them after a search in PBEsol, and corrected for its size", "program": "VASP 6.6.1, with our DFT code for the band gap and the permittivities, and pydefect 0.10.1 for the correction"}, "notes": ["VASP then ran HSE06 on six of the defect's structures and on the perfect cell, with the atoms held. Those are the states that were stable in r²SCAN or might become so, and the hybrid hasn't tested any other charge. The valence-band top is the perfect cell's highest level, moved by r²SCAN's step from its k-point to the true top, and the gap of 2.3 eV is HSE06's by our DFT code.", "Only the nearest neighbours are listed, so longer bonds may be left out.", "The remaining notes are on the crystal's structure and ground state.", "The gap in r²SCAN is typically 20 to 30% too narrow, by our tests."], "caution": "Some of these results are doubtful; see the notes after them.", "structure": {"cell": {"a": 3.878, "b": 11.617, "c": 5.583}, "sites": [["Al", "1a", 0, 0, 0], ["Al", "2g", 0, 0.3462, 0.0311], ["Al", "2h", 0.5, 0.1755, 0.5045], ["As", "1c", 0.5, 0, 0.2621], ["As", "2g", 0, 0.178, 0.7641], ["S", "1b", 0, 0.5, 0.8066], ["S", "2h", 0.5, 0.3367, 0.2687]], "relaxed_in": "r²SCAN", "starting_structure": "a calculated one, made by putting other elements into a structure from the Materials Project or the Crystallography Open Database and relaxing it with the learned potential PET-OMat"}, "values": {"host_band_gap_eV": 2.31, "stable_charges": [2, 1, 0, -1, -3], "transition_levels": [{"charges": "+2/+1", "above_valence_band_eV": 0.07, "below_conduction_band_eV": 2.24}, {"charges": "+1/0", "above_valence_band_eV": 0.68, "below_conduction_band_eV": 1.62}, {"charges": "0/-1", "above_valence_band_eV": 1.25, "below_conduction_band_eV": 1.05}, {"charges": "-1/-3", "above_valence_band_eV": 1.99, "below_conduction_band_eV": 0.32}]}, "ground_state": {"method": "r²SCAN", "program": "our DFT code", "energy_above_hull_meV_per_atom": 25, "magnetic_order": "none"}, "notes_on_the_results": {"notes": ["Charges from +3 to −3 were calculated, in a supercell of 55 atoms whose images lie 9.6 Å apart. There, at one mean-value k-point, away from Γ, VASP relaxed 33 defect structures with PBEsol, and then, with r²SCAN, the best at each charge that the defect held. A relaxation stops, often at its first step in the second functional, once it is predicted to gain under 4 meV more in the first or 8 meV in the second, and that gain is counted. One that runs out of steps may have up to 50 meV left. The size correction (after Kumagai and Oba) uses a static permittivity of 8.0 to 9.6 by axis. Of three sites it is on the one that is lowest at a charge of +3, by 0.19 and 0.88 eV in PBEsol. Its other charges were started only there, and on another site its levels may differ.", "As the Fermi level rises through the gap, the defect's charge goes from +2 to +1, then 0, then −1, then −3. (+2/+1) lies 0.07 eV above the valence-band top and 2.24 eV below the conduction-band bottom. (+1/0) lies 0.68 eV above the valence-band top and 1.62 eV below the conduction-band bottom. (0/−1) lies 1.25 eV above the valence-band top and 1.05 eV below the conduction-band bottom. (−1/−3) lies 1.99 eV above the valence-band top and 0.32 eV below the conduction-band bottom. It takes more than one electron at once (negative U), and there the charge −2 lies 0.23 eV higher.", "Counting from the valence-band top, the study from r²SCAN's energies, in the same gap, has (+1/0) at 0.75 eV; (0/−1) at 1.21 eV; (−1/−3) at 2.00 eV.", "At a charge of +2, with one unpaired electron and 59% of the atoms' spin on two As, it has 4 As at 2.43 to 2.57 Å, where Al had 4 As at 2.44 Å. At a charge of +1, it has 4 As at 2.44 to 2.59 Å, where Al had 4 As at 2.44 Å. At a charge of 0, with one unpaired electron and 60% of the atoms' spin on two As, it has 3 As at 2.36 to 2.52 Å, where Al had 4 As at 2.44 Å (of which 1 As is now 3.35 Å away), and lies 1.1 Å off the site. At a charge of −1, it has 3 As at 2.38 to 2.59 Å, where Al had 4 As at 2.44 Å (of which 1 As is now 3.22 Å away), and lies 0.9 Å off the site. At a charge of −3, it has 2 Al at 2.37 Å and 2 As at 2.38 to 2.83 Å, where Al had 4 As at 2.44 Å (of which 2 As are now 3.44 Å away), and lies 1.7 Å off the site, and one As atom has moved 1.2 Å away from the defect's site.", "That near the valence-band top, and at so high a charge, (+2/+1) may not lie in the gap at all, given the error of the correction for the cell's size."], "on_the_method": {"known_error": "This sort of defect wasn't checked systematically, but donors' levels deeper than 0.1 eV were 0.3 eV from measured ones on average, and anion vacancies' 0.5 eV."}}, "run_times": {"this_property": ["Our DFT code, r²SCAN single point (11 atoms, 32 k-points): 7 s on 4 vCPUs (AMD EPYC).", "Our DFT code, HSE06 single point with band energies (11 atoms, 32 k-points, bands at 4 k-points): 83 s on 16 vCPUs (AMD EPYC).", "Our DFT code, r²SCAN single point with band energies (11 atoms, 72 k-points, bands at 4 k-points): 14 s on 4 vCPUs (AMD EPYC).", "Our DFT code, r²SCAN DFPT Γ-point phonons, permittivity and Born charges with their ground state (11 atoms, 64 k-points, further k-points of its own for the field's response): 47 s on 16 vCPUs (AMD EPYC).", "pydefect, finite-size charge corrections, 41 runs: 2 to 3 s each on 4 vCPUs, summing to 86 s.", "Its runs, timed or not, include those on the perfect crystal, and the semilocal search for the defect's structures."]}}